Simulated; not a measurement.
{"formula": "YCd4O(BO3)3", "space_group": "Cm", "property": "the gap's shift by zero-point motion and by warming, and its slope", "method": {"name": "the gap with temperature, starting from the crystal as relaxed in r²SCAN", "program": "VASP 6.6.1; our DFT code; the learned potential PET-OMAD; the learned potential PET-MAD", "settings": {"functional": "r2SCAN"}, "run_in": "r²SCAN", "in_general": "Second-order perturbation theory (Allen, Heine and Cardona, non-adiabatic) shifts the ground state's band edges by PBEsol's or r²SCAN's harmonic phonons, corrected for long polar waves. Thermal expansion comes from a learned potential, which relaxes the crystal itself, and its effect from the ground state's method. Anharmonicity, spin–orbit coupling and excitons are omitted. PBE's zero-point shifts mostly lie within 25% of measured ones (Miglio and others, 2020), and slopes are usually too gentle. A run that names no functional takes r²SCAN where the tool allows that for the crystal, and otherwise PBEsol. In our tests on 15 crystals, r²SCAN's zero-point shifts were 40% over measured ones at the median. PBEsol's shifts are ABINIT's or Quantum ESPRESSO 7.5's, with our own pseudopotentials. r²SCAN's are VASP's, from displaced supercells. Our scripts join the sums and work out α, the expansion, supercells' force constants and, outside ABINIT, the longest waves."}, "structure": {"cell": {"a": 7.924, "b": 15.726, "c": 3.491, "beta": 99.99}, "sites": [["Y", "2a", 0.0006, 0, -0.0041], ["Cd", "4b", 0.1401, 0.3882, 0.3351], ["Cd", "4b", 0.2615, 0.184, 0.6337], ["B", "2a", 0.3693, 0, 0.7062], ["B", "4b", 0.4513, 0.3039, 0.0868], ["O", "2a", 0.195, 0, 0.5832], ["O", "2a", 0.8236, 0, 0.4231], ["O", "4b", 0.0879, 0.1417, 0.0681], ["O", "4b", 0.2901, 0.324, 0.8919], ["O", "4b", 0.4556, 0.0763, 0.7671], ["O", "4b", 0.476, 0.2323, 0.3129]], "relaxed_in": "r²SCAN", "starting_structure": "a measured one from the Crystallography Open Database"}, "values": {"zero-point_shift_of_the_gap_with_r²SCAN's_phonons_in_meV": null, "shift_of_the_gap_at_300_K_from_the_static_crystal's_with_r²SCAN's_phonons_in_meV": null, "change_of_the_gap_with_temperature_near_300_K_with_r²SCAN's_phonons_in_meV/K": null, "change_of_the_gap_with_temperature_near_300_K_at_a_fixed_lattice_with_r²SCAN's_phonons_in_meV/K": null, "zero-point_shift_of_the_gap_at_a_fixed_lattice_with_r²SCAN's_phonons_in_meV": null, "shift_of_the_gap_at_300_K_at_a_fixed_lattice_with_r²SCAN's_phonons_in_meV": null, "band_gap_at_300_K_with_r²SCAN's_phonons_in_eV": null, "Fröhlich_coupling_α_of_the_more_strongly_coupled_carrier_with_r²SCAN's_phonons": null}, "notes_on_the_results": {"notes": ["The gap with temperature, by the non-adiabatic theory of Allen, Heine and Cardona in VASP, with r²SCAN's electrons and harmonic phonons in the ground state's own cell: no result. In r²SCAN it has an imaginary phonon, of 2i meV, at Γ, so there are no harmonic vibrations to average over. So soft a mode depends on the functional and the meshes, and needn't mean that the crystal distorts."]}, "run_times": {"this_calculation": ["Our DFT code, r²SCAN single point (18 atoms, 81 k-points): 21 s on 4 vCPUs (Intel Xeon).", "Our DFT code, r²SCAN DFPT permittivity and Born charges with their ground state (18 atoms, 81 k-points, 81-point k-mesh for the density and further k-points of its own for the field's response): 41 s on 16 vCPUs (AMD EPYC).", "The learned potential PET-OMAD, relaxation, and quasi-harmonic phonons in supercells (18-atom unit cell): 2.1 min on 16 vCPUs (AMD EPYC).", "The learned potential PET-MAD, relaxation, and quasi-harmonic phonons in supercells (18-atom unit cell): 2.8 min on 16 vCPUs (AMD EPYC)."]}}